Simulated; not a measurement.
{"material": "amorphous Si₅₇B₂₄Al₁₉ oxide", "nominal_atomic_percent": {"Al": 6.82, "B": 8.62, "O": 64.09, "Si": 20.47}, "how_its_cells_were_made": "The learned potential PET-MAD-S 1.6 cooled 6 melts of about 103 atoms (starting temperature 4100 to 4500 K) at 110 to 120 K/ps, with its pressure corrected to DFT's, to 45% of their starting temperature, and then to 300 K in a few ps. VASP, in r²SCAN+rVV10 without spin, then relaxed each glass's atoms and volume at 0 K. Springs kept the hot anions from pairing. So fast a quench leaves more disorder than a real glass has, and the composition may really crystallise or unmix.", "cell": "Number 6 of 6. One cell's values scatter about the glass's.", "atoms_in_the_cell": {"Al": 7, "B": 9, "O": 66, "Si": 21}, "structure": {"method": "A learned potential's quench, last relaxed in r²SCAN+rVV10 by our DFT code.", "cubic_cell_side_angstrom": 11.24, "positions_angstrom": {"Al": [[10.51, 1.3, 9.26], [2.59, 7.17, 8.95], [4.42, 7.52, 0.45], [1.97, 2.31, 0.02], [3.59, 3.59, 4.77], [1.09, 9.78, 0.27], [10.9, 5.98, 7.64]], "B": [[3.91, 5.62, 2.63], [8.13, 9.2, 1.2], [9.6, 10.49, 11.02], [4.94, 5.97, 8.05], [0.03, 8.08, 9.29], [0.84, 1.05, 4.35], [1.74, 7.12, 5.16], [10.83, 0.96, 0.53], [6.29, 4.83, 2.13]], "O": [[5.87, 9.64, 7.5], [11.14, 0.46, 7.95], [0.4, 1.42, 10.76], [10.04, 4.49, 11.06], [9.4, 0.2, 10.13], [3.67, 5.94, 8.48], [0.04, 4.61, 2.19], [0.59, 9.0, 10.05], [9.27, 3.43, 3.22], [9.95, 2.89, 8.97], [0.49, 4.52, 7.34], [5.58, 2.54, 9.67], [1.44, 8.56, 1.45], [9.54, 10.2, 6.45], [7.38, 5.35, 1.52], [10.28, 6.82, 6.28], [5.83, 6.76, 11.14], [8.47, 6.66, 10.78], [2.08, 3.25, 5.49], [2.87, 7.32, 10.75], [0.67, 7.36, 4.31], [2.48, 10.76, 0.17], [4.27, 2.2, 3.63], [0.92, 9.64, 6.69], [7.61, 8.27, 6.17], [9.94, 8.08, 8.98], [6.46, 0.86, 2.84], [6.92, 2.89, 7.45], [0.19, 1.87, 3.46], [0.13, 0.51, 5.35], [9.54, 8.58, 4.42], [8.89, 9.36, 0.05], [4.9, 0.49, 11.21], [9.44, 5.6, 8.71], [1.41, 3.93, 0.02], [7.54, 10.3, 4.61], [5.26, 5.72, 2.38], [2.43, 1.97, 1.67], [3.36, 4.84, 3.53], [6.73, 2.53, 4.78], [1.92, 5.88, 5.7], [5.41, 7.01, 7.22], [5.57, 0.86, 6.37], [3.23, 6.56, 1.75], [4.59, 9.17, 0.77], [9.63, 6.11, 3.7], [2.88, 8.63, 8.13], [2.14, 0.74, 4.08], [4.75, 3.47, 6.04], [3.56, 10.42, 6.41], [3.08, 2.04, 10.02], [9.0, 0.85, 3.54], [7.41, 7.69, 8.65], [2.61, 8.12, 5.49], [11.1, 4.37, 4.83], [7.53, 8.03, 1.51], [0.76, 6.99, 8.73], [6.19, 3.5, 2.39], [3.92, 11.13, 2.35], [4.5, 0.3, 8.66], [7.72, 3.97, 9.81], [10.11, 1.76, 1.31], [0.61, 6.32, 0.43], [10.78, 10.76, 0.67], [5.84, 5.02, 8.45], [8.02, 10.3, 1.97]], "Si": [[8.72, 7.07, 9.27], [6.46, 3.6, 8.85], [3.98, 10.66, 0.78], [0.2, 4.75, 0.6], [9.92, 1.98, 2.93], [11.05, 10.82, 6.63], [2.5, 9.22, 6.69], [9.31, 4.14, 9.68], [8.57, 9.36, 5.45], [5.96, 2.27, 3.4], [1.89, 7.16, 0.87], [10.3, 4.66, 3.48], [10.34, 7.2, 4.71], [6.52, 8.17, 7.36], [7.71, 11.17, 3.27], [4.5, 1.35, 9.88], [7.27, 6.7, 0.62], [5.96, 2.44, 6.23], [1.1, 4.44, 5.86], [3.12, 1.17, 2.86], [4.87, 10.91, 7.24]]}}, "density": {"method": "The volume that VASP's r²SCAN+rVV10 gave after the learned potential's quench.", "known_error": "It was 4% from the measured density (root mean square) in 45 oxide glasses and dense films.", "g_per_cm3": 2.26}, "thermal_conductivity": {"method": "Calculated by the harmonic theory of Allen and Feldman, in r²SCAN+rVV10 without spin, by our plane-wave PAW DFT code. That relaxed the cell's atoms again at its volume, to 0.003 eV/Å, and found its force constants by perturbation theory, at 500 eV and Γ. They were interpolated to 4×4×4 wavevectors, with the long-ranged forces of the Born charges. A mode's diffusivity sums its couplings to the others by the heat flux, and we gave that sum's delta function a Gaussian's standard deviation of 1.5 meV, which is four spacings of the lower half of the modes. The modes have Bose–Einstein statistics, and the structure is frozen at every temperature. Anharmonicity, the long free paths of sound waves, any electrons' heat and a film's interfaces are left out.", "known_error": "It usually reads low, and it failed its check on films. For about 55 bulk oxide glasses at room temperature, it gave a median 0.8 of the measured value, and 0.65 to 1.1 for eight in ten. About a quarter of those were measured as diffusivities, which we multiplied by our own heat capacities. For 19 oxide and nitride films the median was 0.8 too, but that range was 0.5 to 1.6, and it predicted the changes between one laboratory's films no better than assuming none. In–Zn and In–Ga–Zn oxides read 0.45 to 0.75, and no oxide of Hf or Zr could be checked. Other temperatures are nearly unchecked, and the cold values can be much lower still, as Si₃N₄'s was at 100 K.", "at_300_k_w_per_m_k": 0.867, "along_x_y_and_z_at_300_k_w_per_m_k": [0.797, 1.05, 0.752], "by_temperature_w_per_m_k": {"100 K": 0.428, "150 K": 0.597, "200 K": 0.716, "250 K": 0.802, "300 K": 0.867, "400 K": 0.956, "500 K": 1.01, "600 K": 1.05}}, "dielectric_response": {"method": "Perturbation theory in r²SCAN+rVV10 by our DFT code, on a shifted 2×2×2 mesh, with the ions' part from the harmonic modes at Γ. One soft mode can dominate that part in a cell.", "known_error": "These weren't themselves checked against measurements. In 356 oxide cells both constants were a median 2% above those of a method in VASP, whose static constant erred by about 25% against measured oxides. That one was 1.6 to 1.8 times too high for five of nine films with much La or Zr, and only 0.4 to 0.6 of the four highest measured constants, those of Nb₂O₅, SrTa₂O₆, LaLuO₃ and a bismuth borate.", "electronic_dielectric_constant": 2.23, "static_dielectric_constant": 4.17, "mean_born_charges_e": {"Al": 2.66, "B": 2.21, "O": -1.61, "Si": 3.23}}, "run_times": ["r²SCAN+rVV10 relaxation, perturbation theory with a field and Allen–Feldman sums in our DFT code (103 atoms): 388 s on 16 vCPUs (AMD EPYC)."]}